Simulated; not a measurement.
{"formula": "AgTa2S4", "space_group": "P3m1", "property": "electric field gradients and quadrupole couplings", "method": {"name": "r²SCAN+rVV10", "program": "dft", "known_error": "In our tests on 74 crystals, 83 quadrupole couplings of various elements lay typically 10% from the measured ones, and within 25% four times in five, though small ones can be far off."}, "notes": ["The gradients are for atoms at rest. Vzz is the tensor's principal value of largest size. A coupling is the size of eQVzz/h, for the isotope's tabulated quadrupole moment Q (Stone, IAEA, INDC(NDS)-0833, 2021). A site's number counts its element's sites in the structure's order.", "Spin–orbit coupling is left out, which can move the gradients at and beside Ta. In our tests it moved some heavy elements' by next to nothing, and Bi's in Bi₂Se₃ by over half."], "caution": "Some of these results are doubtful; see the notes after them.", "values": {"sites": {"Ag": {"Vzz_1e21_V_per_m2": -11.2, "asymmetry": 0.0}, "Ta1": {"Vzz_1e21_V_per_m2": -3.36, "asymmetry": 0.0, "isotope": "181Ta", "quadrupole_coupling_size_MHz": 257, "highest_NQR_line_MHz": 55.1}, "Ta2": {"Vzz_1e21_V_per_m2": -9.81, "asymmetry": 0.0, "isotope": "181Ta", "quadrupole_coupling_size_MHz": 752, "highest_NQR_line_MHz": 161}, "S1": {"Vzz_1e21_V_per_m2": -1.84, "asymmetry": 0.0, "Vzz_axis": "along c", "isotope": "33S", "quadrupole_coupling_size_MHz": 3.09, "highest_NQR_line_MHz": 1.54}, "S2": {"Vzz_1e21_V_per_m2": 3.22, "asymmetry": 0.0, "Vzz_axis": "along c (towards a neighbouring Ag)", "isotope": "33S", "quadrupole_coupling_size_MHz": 5.4, "highest_NQR_line_MHz": 2.7}, "S3": {"Vzz_1e21_V_per_m2": 2.02, "asymmetry": 0.0, "Vzz_axis": "along c", "isotope": "33S", "quadrupole_coupling_size_MHz": 3.39, "highest_NQR_line_MHz": 1.69}, "S4": {"Vzz_1e21_V_per_m2": -2.53, "asymmetry": 0.0, "Vzz_axis": "along c", "isotope": "33S", "quadrupole_coupling_size_MHz": 4.24, "highest_NQR_line_MHz": 2.12}}}, "structure": {"cell": {"a": 3.347, "c": 13.443}, "sites": [["Ag", "1a", 0, 0, 0], ["Ta", "1a", 0, 0, 0.2555], ["Ta", "1b", "1/3", "2/3", 0.7059], ["S", "1a", 0, 0, 0.5936], ["S", "1a", 0, 0, 0.8214], ["S", "1b", "1/3", "2/3", 0.1385], ["S", "1b", "1/3", "2/3", 0.3679]], "relaxed_in": "r²SCAN+rVV10", "starting_structure": "a guess, made by putting other elements into another crystal's structure, and relaxing or resizing it with learned potentials"}, "ground_state": {"method": "r²SCAN+rVV10", "program": "dft", "energy_above_hull_meV_per_atom": 24, "magnetic_order": "none"}, "notes_on_the_results": {"notes": ["By Löwdin's projections, S2's p orbital along the axis of Vzz holds 1.53 electrons, and the two across it 1.54 each on average; S3's p orbital along the axis of Vzz holds 1.58 electrons, and the two across it 1.56 each on average; S4's p orbital along the axis of Vzz holds 1.54 electrons, and the two across it 1.44 each on average. These counts move charge from anions to cations, so they compare only between sites with like neighbours, and to about 0.03 electron. In our tests an imbalance of under 0.2 electron followed the gradient poorly.", "At Ag, Ta1 and Ta2, a coarser mesh of k-points may change the gradient by up to a quarter, or by 0.04 × 10²¹ V/m² where it is small.", "The remaining notes are on the crystal's structure and ground state.", "Learned potentials relaxed some other structures of this formula and put them higher, and DFT didn't calculate them, so one may still be lower."]}, "run_times": {"this_property": ["r²SCAN+rVV10 single point with electric field gradients, 2 runs (7 atoms): 12 s (1,805 k-points) and 18 s (3,042 k-points) on 16 vCPUs (AMD EPYC).", "r²SCAN+rVV10 single point (7 atoms, 900 k-points): 28 s on 4 vCPUs (AMD EPYC).", "Together these used 9.9 vCPU-minutes."]}}